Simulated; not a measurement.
{"material": "amorphous SiO₂/largely crystalline HfO₂ with an oxide layer of 75% Sr and 25% Tc", "family": "dipole layers between amorphous silica and largely crystalline hafnia", "design": {"dopant": "Tc", "codopant": "Sr", "share": 75}, "added_cations_1e14_per_cm2": {"Sr": 5.44, "Tc": 1.81}, "method": "Learned potentials made this structure. NEP89 quenched the two films, and PET-MAD relaxed them, and then, with every mass set to 25 u, melted the middle of the stack at 5000 K, held it at 3200 K for 4.5 ps, cooled it to 1400 K in 9 ps and then to 100 K, and relaxed it. r²SCAN at 500 eV (PAW, Γ point, dipole correction) then relaxed it for up to 12 steps, towards 0.12 eV/Å. Atoms tagged 0 stayed where the potentials put them, and those tagged 2 moved as one body. The undoped stacks' and crystalline oxides' values were calculated beforehand in the DFT code, with the same PAW files. A threshold shift is the vacuum step of a blank, which is the same stack with a layer of HfO₂, less this stack's. In trials with Tc alone, no chain of bonds joined the silica to the hafnia in 8 of 11 cells. The shift of such a cell is that of two separate faces with the oxide between them, and not of a bonded gate stack.", "check_against_measurements": "This method missed its check: for six elements, differences between mean shifts were 0.32 V off, where 0.25 was allowed and predicting no change gives 0.44. That supports a large change's direction, and not its size. The other quantities are unchecked. Measured with Sr alone, in other stacks: the most negative of five caps of unknown dose (Kirsch et al., Applied Physics Letters, 2008), whose shifts were 0.25 to 0.6 V in size (Sivasubramani et al., VLSI Symposium 2007). No measured shift was compared for Tc.", "limits": "There is no silicon channel, gate metal or fixed charge, and the layer was put at the interface by hand. The potentials have no explicit long-range electrostatics. PET-MAD's energies favour large dipoles more than r²SCAN's do, so it probably exaggerates differences between layers. The slab's free faces can set its gap. The melt's height is fixed by an assumed volume for each oxide, which the added thickness mostly repeats.", "note": "This is one small glass. Its step scatters from glass to glass by 0.6 to 1.2 V, depending on the layer, so only the mean of many is a prediction. A state's shares are as the DFT code divides it among the atoms, and another division would give other shares.", "zero_of_the_shifts": "The blank only adds HfO₂ to HfO₂, which should shift nothing, yet its vacuum step lies 0.26 ± 0.05 V from that of the stack with no layer, for an unknown cause. So the zero of these shifts is unsure by about that much, and those from the blank were mostly more negative than the measured ones.", "threshold_shift_of_all_cells_V": {"mean": -0.883, "standard_error": 0.09, "cells": 110, "mean_from_the_stack_with_no_layer": -0.602}, "r2SCAN": {"vacuum_step_hafnia_less_silica_eV": -0.929, "slab_gap_eV": 1.336, "highest_filled_state_shares": {"Si": 0.0, "O": 0.96, "Hf": 0.04, "Sr": 0.0, "Tc": 0.0}, "lowest_empty_state_shares": {"Si": 0.0, "O": 0.49, "Hf": 0.01, "Sr": 0.01, "Tc": 0.49}, "threshold_shift_V": -1.213, "largest_force_left_eV_per_angstrom": 0.177, "dopants": {"Sr": {"effective_coordination_number": 5.09, "oxygen_bond_angstrom": 2.543, "share_of_its_oxygens_on_Si": 0.48, "share_of_its_oxygens_on_Hf": 0.37}, "Tc": {"effective_coordination_number": 3.98, "oxygen_bond_angstrom": 1.718, "share_of_its_oxygens_on_Si": 0.0, "share_of_its_oxygens_on_Hf": 0.25}}, "Si_O_Si_bridges": 44, "oxygens_on_one_Si": 8, "O_O_bonds": 0}, "structure_from_the_learned_potentials": {"cell_angstrom": [10.5, 10.5, 30.0], "elements": "Si Si O O O Si O Si Si O O Si O O Si O O O O O O Si O O Si Si Si Si O O O Si O O O O Si O Si O O O O O Si O O O Si O O Si O Si O O Si O O O Si O Si O O O O O Si O Si O Hf O Hf O O O O O O O O O Hf Hf Hf Hf O O O O O O O Hf Hf Hf O O O O O Hf Hf O O O O Hf O Hf O O O Hf O Hf Hf O Hf O O Hf O O O O Hf Hf Hf O Hf O O O O O Hf O Hf O O O O O Sr Sr O Tc Sr O Sr O Tc Sr O O O Sr O O O O O", "tags": "110100111011100001001011010000100110001000000011011111000101111100111011111111111121212121222112112221222221222212122122121212212121112121111222111111111111111111111", "positions_angstrom": [[8.806, 3.224, 13.309], [5.731, 7.541, 9.558], [6.332, 1.3, 5.267], [5.441, 4.521, 11.013], [5.314, 8.679, 8.474], [4.929, 1.329, 6.12], [8.108, 10.122, 11.587], [8.112, 2.991, 10.399], [8.632, 8.246, 14.637], [9.841, 3.925, 6.994], [6.67, 2.241, 10.581], [8.25, 0.296, 13.04], [0.941, 3.308, 11.535], [1.359, 10.039, 5.513], [8.41, 9.022, 7.461], [3.289, 8.158, 5.694], [5.456, 6.79, 6.49], [8.359, 3.866, 11.805], [3.045, 9.826, 7.706], [9.927, 9.384, 7.032], [4.444, 6.75, 10.094], [8.284, 3.799, 7.456], [3.892, 2.325, 10.609], [6.805, 0.676, 13.641], [10.483, 0.13, 6.159], [10.196, 7.245, 12.348], [7.74, 1.018, 6.041], [6.879, 6.454, 7.185], [4.402, 2.863, 6.201], [0.426, 1.409, 7.029], [9.351, 1.914, 10.451], [3.821, 6.833, 6.473], [3.861, 0.31, 5.43], [9.165, 1.624, 13.109], [7.316, 3.255, 14.094], [8.003, 7.577, 6.856], [0.567, 2.962, 7.42], [3.082, 6.84, 7.951], [0.476, 2.221, 10.427], [7.867, 2.301, 7.028], [8.279, 9.181, 9.053], [9.19, 0.723, 5.287], [6.716, 6.516, 8.804], [3.444, 5.372, 5.846], [4.472, 10.071, 8.48], [1.948, 3.514, 6.846], [5.168, 2.621, 12.793], [4.006, 10.361, 10.02], [2.856, 9.693, 6.076], [9.368, 7.898, 11.096], [8.983, 9.744, 14.06], [3.426, 5.786, 9.204], [6.678, 8.055, 10.819], [6.103, 2.107, 14.019], [8.104, 3.951, 9.047], [0.556, 2.949, 9.038], [3.469, 4.04, 6.796], [0.201, 5.811, 11.811], [7.447, 10.14, 6.823], [3.068, 0.612, 12.521], [5.279, 2.972, 11.165], [1.526, 0.983, 10.46], [1.536, 4.844, 11.677], [9.928, 3.967, 14.088], [3.98, 4.497, 8.301], [5.157, 0.792, 7.654], [2.293, 5.32, 10.272], [5.18, 6.549, 14.264], [3.118, 0.912, 10.95], [7.414, 4.981, 6.76], [8.146, 8.837, 10.618], [0.824, 7.985, 13.16], [7.723, 6.811, 20.597], [8.418, 5.177, 16.086], [7.612, 10.477, 20.262], [0.573, 9.342, 18.272], [9.219, 8.197, 21.074], [8.152, 4.085, 18.578], [8.023, 6.778, 18.641], [8.15, 2.236, 16.53], [7.442, 1.716, 19.522], [9.434, 2.755, 21.13], [2.402, 9.567, 24.725], [2.452, 8.364, 21.11], [2.4, 2.883, 23.199], [4.186, 1.868, 20.451], [5.9, 8.132, 23.205], [0.57, 8.889, 20.225], [4.15, 6.729, 22.719], [9.656, 0.149, 20.345], [9.402, 9.564, 24.729], [7.65, 9.251, 22.912], [2.4, 1.507, 24.672], [6.169, 8.264, 20.983], [5.784, 2.878, 21.134], [4.152, 0.218, 24.296], [0.593, 5.441, 20.754], [7.677, 3.586, 20.527], [2.401, 6.758, 24.674], [0.651, 9.251, 22.909], [0.653, 6.73, 22.718], [1.899, 0.106, 20.137], [0.65, 4.001, 22.906], [5.9, 2.884, 23.199], [7.652, 0.217, 24.298], [2.398, 4.316, 24.726], [7.649, 6.731, 22.718], [6.392, 5.267, 20.665], [4.149, 1.48, 22.715], [7.651, 5.467, 24.298], [0.653, 1.479, 22.713], [9.401, 2.883, 23.199], [2.38, 2.46, 21.112], [5.902, 4.312, 24.728], [5.314, 0.158, 20.259], [4.15, 5.467, 24.3], [7.652, 1.479, 22.715], [7.694, 7.988, 17.254], [0.651, 5.467, 24.297], [9.401, 6.754, 24.672], [2.215, 10.47, 17.984], [4.151, 4.001, 22.911], [3.924, 3.852, 19.395], [9.401, 8.133, 23.203], [5.669, 7.29, 17.066], [4.154, 9.254, 22.908], [9.401, 1.503, 24.668], [3.1, 7.144, 15.824], [2.402, 8.134, 23.202], [4.215, 8.751, 20.18], [0.652, 0.218, 24.295], [2.441, 5.247, 21.36], [4.269, 5.336, 20.711], [0.915, 1.697, 18.3], [5.9, 9.561, 24.733], [8.935, 7.091, 13.502], [9.401, 4.314, 24.726], [4.655, 9.205, 15.162], [2.295, 3.298, 18.188], [9.01, 5.256, 20.881], [0.576, 1.738, 20.387], [5.902, 1.501, 24.666], [7.651, 4.001, 22.909], [5.898, 6.752, 24.674], [4.277, 6.881, 19.59], [2.351, 4.834, 13.054], [6.693, 5.808, 12.398], [0.911, 5.54, 14.989], [7.118, 8.152, 15.181], [7.684, 3.88, 16.921], [5.597, 0.722, 17.348], [6.005, 4.016, 16.877], [9.906, 0.359, 16.675], [3.57, 1.606, 18.409], [4.747, 7.544, 15.589], [2.95, 2.689, 14.207], [5.149, 1.937, 15.272], [2.16, 3.903, 16.367], [7.538, 9.674, 18.309], [2.34, 9.503, 14.065], [1.813, 0.248, 16.04], [0.672, 6.977, 19.648], [3.868, 9.363, 18.295], [0.856, 3.905, 19.459], [9.41, 8.175, 16.076]]}, "structure_after_r2SCAN": {"cell_angstrom": [10.5, 10.5, 30.0], "elements": "Si Si O O O Si O Si Si O O Si O O Si O O O O O O Si O O Si Si Si Si O O O Si O O O O Si O Si O O O O O Si O O O Si O O Si O Si O O Si O O O Si O Si O O O O O Si O Si O Hf O Hf O O O O O O O O O Hf Hf Hf Hf O O O O O O O Hf Hf Hf O O O O O Hf Hf O O O O Hf O Hf O O O Hf O Hf Hf O Hf O O Hf O O O O Hf Hf Hf O Hf O O O O O Hf O Hf O O O O O Sr Sr O Tc Sr O Sr O Tc Sr O O O Sr O O O O O", "tags": "110100111011100001001011010000100110001000000011011111000101111100111011111111111121212121222112112221222221222212122122121212212121112121111222111111111111111111111", "positions_angstrom": [[8.716, 3.116, 13.29], [5.732, 7.533, 9.565], [6.332, 1.3, 5.267], [5.453, 4.523, 10.907], [5.314, 8.679, 8.474], [4.929, 1.329, 6.12], [8.087, 10.11, 11.492], [8.087, 2.961, 10.368], [8.468, 7.987, 14.355], [9.841, 3.925, 6.994], [6.639, 2.208, 10.469], [8.147, 0.204, 12.97], [1.007, 3.211, 11.528], [1.359, 10.039, 5.513], [8.41, 9.022, 7.461], [3.289, 8.158, 5.694], [5.456, 6.79, 6.49], [8.282, 3.775, 11.806], [3.045, 9.826, 7.706], [9.927, 9.384, 7.032], [4.424, 6.767, 10.095], [8.284, 3.799, 7.456], [3.861, 2.343, 10.447], [6.672, 0.585, 13.484], [10.483, 0.13, 6.159], [10.118, 7.069, 12.177], [7.74, 1.018, 6.041], [6.879, 6.454, 7.185], [4.402, 2.863, 6.201], [0.426, 1.409, 7.029], [9.343, 1.896, 10.434], [3.821, 6.833, 6.473], [3.861, 0.31, 5.43], [9.083, 1.511, 13.128], [7.194, 3.138, 14.033], [8.003, 7.577, 6.856], [0.567, 2.962, 7.42], [3.082, 6.84, 7.951], [0.467, 2.176, 10.397], [7.867, 2.301, 7.028], [8.279, 9.181, 9.053], [9.19, 0.723, 5.287], [6.716, 6.516, 8.804], [3.444, 5.372, 5.846], [4.472, 10.071, 8.48], [1.948, 3.514, 6.846], [5.111, 2.623, 12.635], [4.016, 10.349, 10.013], [2.856, 9.693, 6.076], [9.441, 7.922, 10.969], [8.785, 9.553, 13.942], [3.433, 5.784, 9.198], [6.682, 8.022, 10.826], [5.964, 2.01, 13.864], [8.104, 3.951, 9.047], [0.556, 2.949, 9.038], [3.469, 4.04, 6.796], [0.095, 5.673, 11.547], [7.447, 10.14, 6.823], [3.049, 0.671, 12.415], [5.257, 2.974, 11.014], [1.508, 0.928, 10.364], [1.489, 4.801, 11.606], [9.822, 3.887, 14.06], [3.98, 4.497, 8.301], [5.157, 0.792, 7.654], [2.304, 5.282, 10.243], [4.812, 5.779, 14.492], [3.103, 0.94, 10.848], [7.414, 4.981, 6.76], [8.144, 8.789, 10.587], [0.689, 7.717, 13.138], [7.685, 6.428, 20.202], [8.018, 5.031, 15.841], [7.552, 10.127, 19.861], [0.572, 8.933, 17.849], [9.188, 7.797, 20.673], [8.347, 3.75, 18.219], [8.099, 6.428, 18.274], [8.218, 1.981, 16.158], [7.374, 1.359, 19.057], [9.357, 2.334, 20.724], [2.347, 9.156, 24.309], [2.398, 7.966, 20.695], [2.345, 2.472, 22.784], [4.13, 1.492, 20.067], [5.844, 7.72, 22.789], [0.529, 8.472, 19.791], [4.095, 6.317, 22.303], [9.589, -0.248, 19.886], [9.347, 9.152, 24.314], [7.595, 8.839, 22.496], [2.344, 1.096, 24.256], [6.118, 7.865, 20.567], [5.746, 2.487, 20.729], [4.097, -0.194, 23.881], [0.535, 5.068, 20.374], [7.631, 3.214, 20.131], [2.346, 6.346, 24.259], [0.596, 8.839, 22.493], [0.598, 6.318, 22.302], [1.842, -0.296, 19.727], [0.595, 3.589, 22.491], [5.845, 2.472, 22.784], [7.596, -0.195, 23.882], [2.343, 3.904, 24.31], [7.594, 6.319, 22.303], [6.357, 4.879, 20.177], [4.094, 1.068, 22.3], [7.596, 5.056, 23.882], [0.598, 1.067, 22.298], [9.346, 2.471, 22.783], [2.32, 2.058, 20.7], [5.847, 3.9, 24.313], [5.277, -0.215, 19.85], [4.095, 5.056, 23.884], [7.597, 1.067, 22.299], [7.584, 7.591, 16.922], [0.596, 5.055, 23.881], [9.346, 6.342, 24.256], [2.191, 10.109, 17.589], [4.096, 3.59, 22.495], [3.866, 3.471, 19.044], [9.346, 7.721, 22.788], [5.594, 6.91, 16.943], [4.099, 8.842, 22.492], [9.346, 1.091, 24.252], [2.863, 6.588, 16.2], [2.347, 7.722, 22.786], [4.163, 8.364, 19.774], [0.596, -0.194, 23.88], [2.383, 4.841, 20.977], [4.21, 4.967, 20.34], [0.867, 1.312, 17.922], [5.845, 9.15, 24.318], [8.765, 6.885, 13.177], [9.346, 3.902, 24.311], [4.298, 8.501, 14.88], [2.222, 2.943, 17.87], [8.957, 4.864, 20.529], [0.51, 1.34, 19.995], [5.847, 1.09, 24.251], [7.596, 3.59, 22.494], [5.843, 6.341, 24.258], [4.18, 6.496, 19.204], [2.223, 4.907, 13.016], [6.505, 5.642, 12.625], [0.737, 5.512, 15.027], [6.95, 7.761, 14.825], [7.642, 3.56, 16.652], [5.641, 0.546, 17.09], [5.976, 3.451, 16.916], [9.836, -0.018, 16.401], [3.515, 1.235, 18.04], [4.416, 6.975, 15.65], [2.8, 2.667, 13.996], [4.986, 1.793, 15.08], [2.045, 3.687, 16.121], [7.464, 9.304, 17.933], [2.3, 9.345, 13.664], [1.728, -0.088, 15.673], [0.627, 6.563, 19.204], [3.841, 8.976, 17.885], [0.765, 3.506, 19.116], [9.285, 7.81, 15.753]]}, "run_times": ["melt and quench of 2 cells with the learned potential PET-MAD, 64 runs (165 atoms): 2,570 to 5,866 s each on 4 vCPUs (AMD EPYC, Intel Xeon).", "r²SCAN relaxation, 127 runs (165 atoms): 171 to 1,228 s each on 16 vCPUs (AMD EPYC, Intel Xeon).", "HSE06 single point, 4 runs (165 atoms): 699 to 2,235 s each on 16 vCPUs (AMD EPYC, Intel Xeon)."]}